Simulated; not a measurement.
{"material": "I4/mcm W₅Si₃(101) on Cmcm TaB(010)", "family": "joints between two conductors", "design": {"substrate": "TaB", "film": "W5Si3", "fit": 1}, "method": "One abrupt interface between two stoichiometric slabs in vacuum, at 0 K, with the film strained to the substrate. Indices are on the axes of each space group's standard setting. Each crystal was relaxed beforehand in r²SCAN+rVV10 in VASP. The learned potential PET-MAD ranked its faces and endings, and with D3 chose the arrangement, and but for magnetic metals and some other magnets set the film's thinning and inner displacements and each slab's far face, which DFT holds as they are. r²SCAN+rVV10 in our DFT code (PAW, 480 eV, dipole correction) relaxed up to 6 Å on each side of the interface, and the same atoms of each slab alone, for up to three pairs of endings. The values are those of the pair with the highest work of separation less the cost of its two cuts, which is the potential's less what the bare slabs gain in DFT.", "check_against_measurements": {"summary": "The works were compared with published values for 30 pairs. The 6 pairs of solid elements, whose values rest on estimated surface energies, were 0.27 J/m² off (root mean square), but the 24 of a metal on a carbide, nitride or boride, mostly measured as liquid drops and then raised by 28% (the median by which the solid metals' calculated surface energies exceed their liquids' measured surface tensions), were 1.3 J/m² too high on average, and their differences hardly beat predicting none (1.15 against 1.26 J/m²). The work functions of 41 faces, nearly all of elements, were 0.31 eV off, and 0.11 eV too low on average. Works between other compounds, and the distance, are unchecked. About a fifth of the library was added after this comparison: most of its magnets, ordered alloys and semimetals, every crystal of over 24 atoms, and those with Pr, Nd or a noble gas.", "properties": {"work of separation": {"bar": "missed, with an error in a change of 1.18 J/m², against a bar of 0.45 and 1.44 for predicting no change", "least_change_taken_as_resolved": "1.45 J/m²"}, "contact potential": {"bar": "missed, with an error in a change of 0.41 eV, against a bar of 0.30 and 0.82 for predicting no change", "least_change_taken_as_resolved": "0.45 eV"}}}, "warnings": ["Nothing tests how far the two crystals would react in time, or whether this interface could be grown. Other faces, endings or oxygen contents can give very different values."], "substrate": {"formula": "TaB", "space_group": "Cmcm", "lattice_lengths_A": [3.273, 8.664, 3.15], "face": "(010)", "cells_in_the_ending": 1, "outer_planes_before_relaxing": "Ta, B at 0.7 Å, B at 1.8 Å, Ta at 2.5 Å", "on_the_relaxed_bare_face": "each element's outermost atom lies at a depth of 0.0 Å for Ta and 0.8 Å for B", "bare_work_function_eV": 4.46}, "film": {"formula": "W5Si3", "space_group": "I4/mcm", "lattice_lengths_A": [9.595, 9.595, 4.925], "face": "(101)", "cells_in_the_ending": 1, "outer_planes_before_relaxing": "W, W at 0.7 Å, WSi at 1.2 Å, W₂Si at 1.5 Å", "on_the_relaxed_bare_face": "each element's outermost atom lies at a depth of 0.0 Å for W and 0.5 Å for Si", "note": "The lattice lengths are the unstrained crystal's, and the bare levels the strained film's.", "bare_work_function_eV": 4.39}, "fit": "1 cell of W₅Si₃(101) on 5 of TaB(010), with [11-1] along [10-2], in 51.6 Å² and 108 atoms; the film is strained by +4.4% and −4.5% in the plane and +0.5% along its normal", "values": {"work_of_separation_J_per_m2": 6.4, "shortest_distance_across_A": 2.33, "contact_potential_eV": -0.08}, "standard_errors": {}, "definitions": {"work_of_separation_J_per_m2": "The energy to part the interface into two relaxed slabs, with the film still strained.", "shortest_distance_across_A": "The shortest distance between an atom of the substrate and one of the film.", "contact_potential_eV": "The film's work function less the substrate's, on the bare faces that join."}, "search": ["the learned potential PET-MAD, with D3's dispersion, relaxed 48 placings of 6 pairs of endings, and has a work of separation of 5.99 J/m² for this one", "TaB ends, before relaxing and in one cell of its face, in Ta, B at 0.7 Å, B at 1.8 Å, Ta at 2.5 Å", "W₅Si₃ ends, before relaxing and in one cell of its face, in W, W at 0.7 Å, WSi at 1.2 Å, W₂Si at 1.5 Å"], "other_endings": ["in the same DFT with W₅Si₃ ending in W, WSi at 0.5 Å, W₂Si at 0.8 Å, Si at 1.1 Å, which ranks 0.38 J/m² behind: contact potential +0.20 eV and work of separation 5.88 J/m², with a bare work function of 4.66 eV for W₅Si₃ and W–B nearest across (its joined cell's furthest atom, of W, moved 0.47 Å)", "in the same DFT with TaB ending in B, Ta at 0.7 Å, Ta at 2.5 Å and W₅Si₃ ending in W, WSi at 0.5 Å, W₂Si at 0.8 Å, Si at 1.1 Å, which ranks 1.57 J/m² behind: contact potential −0.22 eV and work of separation 4.61 J/m², with a bare work function of 4.88 eV for TaB, a bare work function of 4.66 eV for W₅Si₃ and Si–B nearest across (its joined cell's furthest atom, of W, moved 0.63 Å)"], "bonding": "shortest distance across 2.33 Å (W–B, the film's atom first); contacts within 1.17 times their covalent radii and 0.7 Å of both atoms' shortest: W–B 7.8 per nm² at 2.33–2.60 Å, Si–Ta 5.8 per nm² at 2.57–2.90 Å, W–Ta 34.9 per nm² at 2.69–3.31 Å", "structure": {"cell_A": [[-6.301, 3.273, 0.0], [-3.15, -6.546, 0.0], [0.0, 0.0, 38.4]], "symbols": "Ta B B Ta Ta B B Ta Ta B B Ta Ta B B Ta Ta B B Ta Ta B B Ta Ta B B Ta Ta B B Ta Ta B B Ta Ta B B Ta Ta B B Ta Ta B B Ta Ta B B Ta Ta B B Ta Ta B B Ta Si W W Si W Si W W Si W W Si W Si W W Si W W Si W Si W W Si W W Si W Si W W Si W W Si W Si W W Si W W Si W Si W W", "substrate_atoms": 60, "positions_from_the_learned_potential_A": [[-5.52, -3.27, 6.73], [-3.94, -1.64, 7.49], [-5.51, -1.64, 8.47], [-3.94, -0.0, 9.23], [-5.51, -1.64, 11.03], [-3.94, 0.0, 11.76], [-5.51, -3.27, 12.8], [-3.94, -1.64, 13.54], [-5.52, -3.27, 15.36], [-3.94, -1.65, 16.09], [-5.54, -1.65, 17.15], [-3.95, 0.0, 17.82], [-5.52, -0.0, 6.73], [-3.94, 1.63, 7.49], [-5.51, 1.63, 8.47], [-7.09, -3.27, 9.23], [-5.51, 1.64, 11.03], [-7.09, -3.27, 11.76], [-5.51, 0.0, 12.8], [-3.94, 1.64, 13.53], [-5.52, -0.01, 15.34], [-3.94, 1.64, 16.04], [-5.51, 1.63, 17.02], [-7.13, -3.3, 17.87], [-2.37, -3.27, 6.73], [-7.09, 1.63, 7.49], [-2.36, -1.64, 8.47], [-0.79, -0.0, 9.23], [-2.36, -1.64, 11.03], [-0.79, -0.0, 11.76], [-2.36, -3.27, 12.8], [-7.09, 1.63, 13.53], [-2.35, -3.26, 15.36], [-7.08, 1.62, 16.06], [-2.37, -1.63, 17.16], [-0.75, -0.0, 17.78], [-2.37, -0.0, 6.73], [-3.94, -4.91, 7.49], [-5.51, -4.91, 8.47], [-3.94, -3.27, 9.23], [-5.51, -4.91, 11.03], [-3.94, -3.27, 11.76], [-2.36, 0.0, 12.8], [-3.94, -4.91, 13.53], [-2.36, -0.01, 15.34], [-3.92, -4.89, 16.06], [-5.5, -4.9, 17.07], [-3.92, -3.26, 17.9], [-8.67, -3.27, 6.73], [-7.09, -1.64, 7.49], [-2.36, -4.91, 8.47], [-7.09, -0.0, 9.23], [-8.66, -1.64, 11.03], [-7.09, -0.0, 11.76], [-8.66, -3.27, 12.8], [-7.09, -1.63, 13.53], [-8.66, -3.26, 15.33], [-7.09, -1.62, 16.13], [-8.64, -1.61, 17.14], [-7.07, 0.05, 17.96], [-6.08, -3.93, 31.67], [-3.92, -2.5, 31.25], [-4.04, 0.37, 31.38], [-2.43, -4.53, 31.46], [-5.42, 2.74, 31.03], [-1.73, -1.03, 31.03], [-6.35, -1.73, 30.47], [-4.59, -5.24, 30.04], [-5.93, 0.61, 29.64], [-2.16, -3.04, 29.24], [-3.68, -0.59, 29.18], [-8.48, -2.24, 29.14], [-6.97, -4.27, 29.03], [-4.71, -3.05, 28.81], [-0.76, -0.84, 28.4], [-6.36, -1.49, 27.76], [-2.41, 0.71, 27.32], [-3.31, -4.56, 27.08], [-3.44, -1.66, 26.98], [-8.13, -3.29, 26.97], [-5.01, 0.74, 26.89], [-7.55, 0.35, 26.61], [-5.68, -3.64, 26.19], [-0.83, -0.67, 25.57], [-5.26, -1.39, 25.15], [-7.79, -1.79, 24.9], [-3.08, -2.67, 24.78], [-4.67, 2.24, 24.78], [-3.2, 0.24, 24.7], [-4.06, -5.0, 24.4], [-6.44, 0.43, 24.03], [-5.77, -3.44, 23.4], [-1.79, -1.32, 22.94], [-8.98, -3.26, 22.75], [-2.63, -3.68, 22.47], [-4.42, 1.17, 22.67], [-4.36, -1.32, 22.47], [-6.89, -1.73, 22.0], [-1.97, 0.94, 22.0], [-6.5, 0.56, 21.14], [-4.33, -3.31, 20.79], [-7.29, -3.87, 20.75], [-2.3, -4.77, 19.84], [-4.09, 0.17, 20.42], [-2.42, -1.65, 19.71], [-0.39, -0.33, 20.31], [-5.6, -1.63, 19.59], [-5.41, -5.03, 19.39]], "relaxed_positions_A": [[-5.52, -3.27, 6.73], [-3.94, -1.64, 7.49], [-5.51, -1.64, 8.47], [-3.94, -0.0, 9.23], [-5.51, -1.64, 11.03], [-3.94, 0.0, 11.76], [-5.51, -3.27, 12.8], [-3.94, -1.64, 13.54], [-5.52, -3.26, 15.37], [-3.94, -1.64, 16.11], [-5.54, -1.64, 17.16], [-3.94, -0.01, 17.84], [-5.52, -0.0, 6.73], [-3.94, 1.63, 7.49], [-5.51, 1.63, 8.47], [-7.09, -3.27, 9.23], [-5.51, 1.64, 11.03], [-7.09, -3.27, 11.76], [-5.51, 0.0, 12.8], [-3.94, 1.63, 13.53], [-5.52, -0.01, 15.35], [-3.95, 1.64, 16.06], [-5.51, 1.63, 17.04], [-7.11, -3.28, 17.88], [-2.37, -3.27, 6.73], [-7.09, 1.63, 7.49], [-2.36, -1.64, 8.47], [-0.79, -0.0, 9.23], [-2.36, -1.64, 11.03], [-0.79, 0.0, 11.76], [-2.36, -3.27, 12.8], [-7.09, 1.64, 13.53], [-2.36, -3.27, 15.38], [-7.08, 1.62, 16.09], [-2.36, -1.63, 17.17], [-0.77, -0.01, 17.82], [-2.37, -0.0, 6.73], [-3.94, -4.91, 7.49], [-5.51, -4.91, 8.47], [-3.94, -3.27, 9.23], [-5.51, -4.91, 11.03], [-3.94, -3.27, 11.76], [-2.36, 0.0, 12.8], [-3.94, -4.9, 13.54], [-2.36, -0.01, 15.36], [-3.93, -4.89, 16.09], [-5.51, -4.9, 17.08], [-3.92, -3.26, 17.92], [-8.67, -3.27, 6.73], [-7.09, -1.64, 7.49], [-2.36, -4.91, 8.47], [-7.09, -0.0, 9.23], [-8.66, -1.64, 11.03], [-7.09, 0.0, 11.76], [-8.66, -3.27, 12.8], [-7.09, -1.63, 13.54], [-8.66, -3.26, 15.34], [-7.1, -1.62, 16.14], [-8.65, -1.62, 17.18], [-7.08, 0.03, 17.97], [-6.05, -3.97, 31.71], [-3.89, -2.54, 31.29], [-4.01, 0.33, 31.42], [-2.4, -4.57, 31.5], [-5.39, 2.7, 31.07], [-1.7, -1.07, 31.07], [-6.32, -1.77, 30.52], [-4.56, -5.28, 30.08], [-5.9, 0.57, 29.68], [-2.13, -3.08, 29.29], [-3.65, -0.63, 29.23], [-8.45, -2.28, 29.18], [-6.94, -4.31, 29.07], [-4.68, -3.09, 28.85], [-0.73, -0.88, 28.44], [-6.33, -1.53, 27.8], [-2.38, 0.67, 27.37], [-3.28, -4.6, 27.13], [-3.41, -1.69, 27.02], [-8.1, -3.33, 27.01], [-4.98, 0.7, 26.93], [-7.52, 0.31, 26.66], [-5.65, -3.68, 26.23], [-0.8, -0.71, 25.61], [-5.23, -1.43, 25.19], [-7.76, -1.83, 24.94], [-3.05, -2.71, 24.82], [-4.64, 2.2, 24.82], [-3.18, 0.2, 24.76], [-4.07, -5.03, 24.45], [-6.42, 0.38, 24.08], [-5.74, -3.44, 23.41], [-1.78, -1.35, 23.01], [-8.98, -3.28, 22.8], [-2.65, -3.7, 22.5], [-4.39, 1.15, 22.7], [-4.35, -1.35, 22.51], [-6.88, -1.73, 22.03], [-1.94, 0.91, 22.04], [-6.51, 0.56, 21.19], [-4.34, -3.34, 20.8], [-7.27, -3.87, 20.8], [-2.31, -4.82, 19.78], [-4.11, 0.19, 20.44], [-2.41, -1.65, 19.76], [-0.38, -0.35, 20.35], [-5.6, -1.61, 19.61], [-5.46, -5.02, 19.41]], "largest_force_eV_per_A": 0.075}, "run_times": ["structure search with the learned potential PET-MAD and D3 (108 atoms): 281 s on 16 vCPUs (AMD EPYC).", "r²SCAN+rVV10 relaxation of a slab in our DFT code, 7 runs (48 to 108 atoms): 43 to 395 s each on 16 vCPUs (Intel Xeon).", "r²SCAN+rVV10 single point of a slab in our DFT code, 7 runs (48 to 108 atoms): 65 to 502 s each on 16 vCPUs (Intel Xeon)."]}